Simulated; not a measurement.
{"film": "amorphous In–Ga–Zn oxide (In:Ga:Zn = 2:1:2)", "defect": "an oxygen vacancy", "method": "Plane-wave PAW DFT in VASP 6.6.1, with the potentials In_d, Ga_d_GW, Zn, O and H, at 450 eV, in a periodic amorphous cell of about 72 metal atoms, made self-consistent at the one k-point (¼, ¼, ¼). Each run begins with a rough one in PBEsol, which in a charged cell gives a BRMIX warning, as it starts from neutral atoms. Every run is a single point at a structure that r²SCAN relaxed in our DFT code, in a cell that a learned potential had quenched. A defect's structure is a minimum from a search about one site. It needn't be the lowest there, nor its charge the stable one. The cell has one defect for about 100 O, and a uniform background cancels any charge. Its O are matched to the perfect film's by the least movement, which also names any vacant site, and a distance from the defect is from the nearest of that site and its H. r²SCAN and LAK are meta-GGAs, and HSE06 is a screened hybrid. A hyperfine coupling, as ESR or ENDOR sees it, is between the cell's one unpaired electron and a nucleus, with the atoms at rest, scalar relativity and no spin–orbit coupling. It has an isotropic (Fermi contact) part and a dipolar one, and its principal values include both. The core's polarisation is included for O, and left out for the metals. The nuclear g-factors are 5.586 for ¹H, −0.758 for ¹⁷O, 1.231 for ¹¹⁵In, 1.344 for ⁶⁹Ga and 0.350 for ⁶⁷Zn, from PySCF's table. An atom's spin is that within its own sphere, so the atoms' spins add up to less than one, and H's small sphere holds only about 37% of a neutral H atom's. The spread is the share of the atoms over which the spin lies, by the participation ratio of their spins' sizes. The pattern's standard deviation is that in field of all the ESR lines together, resolved splittings included, from the couplings of all the cell's In, Ga and H, taken as those isotopes, over all directions, at a g of 2 and in a much greater field. It isn't one line's width, and where one nucleus gives most of it, ESR may see separate lines. In, Ga and Zn count as bonded to O within 2.65, 2.35 and 2.5 Å, and to H within 2.45, 2.2 and 2.25, and H to O within 1.3.", "film's_making": "The film is modelled by 7 cubic, periodic and stoichiometric cells of 161 atoms, with no surface and no hydrogen of their own. A learned potential cooled each from a melt, at 10 K/ps from 1,900 to 700 K, at no pressure. 1 more of this film's cells was dropped for beginning to crystallise. r²SCAN relaxed the cells to zero pressure, though a cube keeps a shear stress of about 1 GPa, and aged them: it put a vacancy (neutral, and +2) or a proton at each O, or a hydride beside each metal atom, relaxed, undid that and relaxed again, and kept any form that was over 0.04 eV lower with no O–O or metal–metal bond. A wider search can still find lower ones. A sputtered or ALD film isn't made so, and its structure may differ.", "known_errors": "Such a form is almost never the stable one, and many sites have none. Of about 2,100, 99% lay over the mean of the two neighbouring charges in HSE06, and a neutral H atom by 1.7 to 3.2 eV. In eight small radicals in r²SCAN, each element's largest principal values were on average within 3% of those of PySCF with all electrons. In another, whose spin lies in a p orbital of O, r²SCAN's isotropic part there was 50% too large, and HSE06's 4%. At a Zn with spin in its d shell, the core's term that is left out can exceed the isotropic coupling. In six defects' cells in r²SCAN, four k-points moved the largest isotropic coupling by at most 3%, though in three the gap closed, so a larger cell, which wasn't tried, might not hold the electron so. LAK's and HSE06's values are at r²SCAN's structure, and would differ at their own. No second code has repeated a film.", "lab_check": "Against the largest principal values at ten nuclei, of interstitial Zn in ZnSe, H in CaF₂, muonium in MgO and the radicals ZnH, GaO and InO, HSE06's median miss was 5%, with eight within 30%, which passes our bars of 15% and three quarters. r²SCAN's was 5%, and LAK's 6%. But the only Ga and In among them, in GaO and InO, were 46 and 68% too small in HSE06, 30 and 44% in r²SCAN, and 10 and 12% in LAK. We found no measured coupling of a vacancy, or in a film.", "series": "Hyperfine couplings: oxygen vacancies in amorphous In–Ga–Zn oxide (In:Ga:Zn = 2:1:2)", "cell": {"name": "cell 1, site 77", "atoms_with_no_defect": "In28 Ga14 Zn28 O91", "side_Å": 12.74, "film's_density_g/cm³": 6.03}, "charge": "+1", "metals_about_the_vacant_site_in_the_perfect_film": "In3", "atoms_within_4_Å_of_the_defect_or_described_below,_by_their_numbers_in_this_cell,_xyz_in_Å": "the vacant site: 0.00 0.00 0.00; In 7: -1.33 1.10 1.21; In 18: 2.10 0.50 0.13; O 151: 1.88 -1.21 -0.98; In 13: 0.17 -2.40 -0.89; O 85: -1.46 -1.22 -1.90; O 89: 1.76 2.36 -0.72; O 149: 1.97 0.66 2.23; O 143: -0.98 -0.50 2.89; O 70: -3.06 0.13 0.58; In 3: -1.35 0.66 -2.90; O 150: -1.23 -3.11 0.41; O 82: 0.72 0.84 -3.18; Zn 61: -3.27 -0.79 -1.11; O 97: -0.55 2.21 2.85; O 152: -1.22 2.66 -2.24; Ga 35: 0.49 3.16 -1.85; In 26: 2.04 -0.75 -3.17; Zn 46: 1.40 2.56 2.57; In 14: 0.95 -0.54 3.78; O 126: -2.24 3.13 0.92; In 20: -2.14 3.66 3.18; In 10: -1.83 -2.26 3.78", "electrons": "one more than O²⁻, OH⁻, H⁻ and H₂ need", "spin's_spread": {"r²SCAN": 0.05, "LAK": 0.047, "HSE06": 0.039}, "atom_with_the_most_spin_in_its_sphere": {"r²SCAN": "In 7", "LAK": "In 7", "HSE06": "In 7"}, "nuclei,_which_are_any_H_and_the_atoms_with_the_most_spin_or_contact_density": [{"nucleus": "¹¹⁵In of atom 7", "neighbours": "O at 2.08, 2.13, 2.25 and 2.35 Å; nearest metal Zn at 3.19 Å", "from_the_defect_Å": 2.1, "in_the_perfect_film": "O at 2.07, 2.08, 2.12, 2.28 and 2.32 Å; nearest metal Zn at 3.18 Å", "moved_from_there_Å": 0.17, "spin_in_s,_p_and_d": {"r²SCAN": "0.099 0.079 0.007", "LAK": "0.108 0.087 0.004", "HSE06": "0.117 0.079 0.009"}, "isotropic_coupling_MHz": {"r²SCAN": 3024, "LAK": 3097, "HSE06": 3271}, "principal_values_MHz": {"r²SCAN": [2940, 2943, 3188], "LAK": [3007, 3008, 3276], "HSE06": [3182, 3183, 3447]}}, {"nucleus": "¹⁷O of atom 97", "neighbours_(and_how_many_O_each_metal_has)": "Zn at 2.01 Å (4 O), In at 2.13 Å (4 O), In at 2.17 Å (5 O), Zn at 2.24 Å (5 O)", "from_the_defect_Å": 3.65, "in_the_perfect_film": "Zn at 2.01 Å (4 O), In at 2.12 Å (5 O), In at 2.16 Å (5 O), Zn at 2.28 Å (5 O)", "moved_from_there_Å": 0.09, "spin_in_s,_p_and_d": {"r²SCAN": "0.004 0.051 0.000", "LAK": "0.004 0.052 0.000", "HSE06": "0.004 0.052 0.000"}, "isotropic_coupling_MHz": {"r²SCAN": -30.6, "LAK": -32.3, "HSE06": -32.5}, "principal_values_MHz": {"r²SCAN": [-20.5, -20.5, -50.8], "LAK": [-22.6, -22.7, -51.6], "HSE06": [-22.0, -22.1, -53.3]}}, {"nucleus": "¹⁷O of atom 70", "neighbours_(and_how_many_O_each_metal_has)": "Zn at 1.90 Å (4 O), Zn at 1.94 Å (4 O), In at 2.08 Å (4 O)", "from_the_defect_Å": 3.11, "in_the_perfect_film": "Zn at 1.89 Å (4 O), Zn at 1.94 Å (4 O), In at 2.08 Å (5 O)", "moved_from_there_Å": 0.1, "spin_in_s,_p_and_d": {"r²SCAN": "0.005 0.049 0.000", "LAK": "0.005 0.052 0.000", "HSE06": "0.006 0.049 0.000"}, "isotropic_coupling_MHz": {"r²SCAN": -47.7, "LAK": -48.9, "HSE06": -49.7}, "principal_values_MHz": {"r²SCAN": [-38.1, -38.2, -66.9], "LAK": [-39.4, -39.6, -67.7], "HSE06": [-39.9, -40.1, -69.0]}}, {"nucleus": "¹¹⁵In of atom 18", "neighbours": "O at 2.05, 2.07, 2.11 and 2.12 Å; nearest metal Zn at 2.95 Å", "from_the_defect_Å": 2.16, "in_the_perfect_film": "O at 2.09, 2.12, 2.12, 2.15 and 2.16 Å; nearest metal Zn at 3.00 Å", "moved_from_there_Å": 0.09, "spin_in_s,_p_and_d": {"r²SCAN": "0.014 0.009 0.005", "LAK": "0.012 0.007 0.005", "HSE06": "0.016 0.009 0.005"}, "isotropic_coupling_MHz": {"r²SCAN": 439, "LAK": 351, "HSE06": 435}, "principal_values_MHz": {"r²SCAN": [423, 424, 471], "LAK": [333, 335, 385], "HSE06": [417, 418, 470]}}, {"nucleus": "¹¹⁵In of atom 10", "neighbours": "O at 2.08, 2.13, 2.15, 2.18, 2.21 and 2.44 Å; nearest metal Zn at 3.09 Å", "from_the_defect_Å": 4.77, "in_the_perfect_film": "O at 2.08, 2.13, 2.13, 2.19, 2.20 and 2.40 Å; nearest metal Zn at 3.09 Å", "moved_from_there_Å": 0.05, "spin_in_s,_p_and_d": {"r²SCAN": "0.002 0.001 0.000", "LAK": "0.002 0.001 0.000", "HSE06": "0.002 0.001 0.000"}, "isotropic_coupling_MHz": {"r²SCAN": 54.5, "LAK": 42.7, "HSE06": 48.8}, "principal_values_MHz": {"r²SCAN": [53.2, 53.3, 56.9], "LAK": [41.3, 41.5, 45.1], "HSE06": [47.5, 47.6, 51.4]}}, {"nucleus": "¹¹⁵In of atom 20", "neighbours": "O at 2.10, 2.10, 2.11, 2.17 and 2.32 Å; nearest metal Zn at 3.08 Å", "from_the_defect_Å": 5.3, "in_the_perfect_film": "O at 2.10, 2.11, 2.12, 2.16 and 2.32 Å; nearest metal Zn at 3.07 Å", "moved_from_there_Å": 0.09, "spin_in_s,_p_and_d": {"r²SCAN": "0.002 0.000 0.000", "LAK": "0.002 0.000 0.000", "HSE06": "0.002 0.000 0.000"}, "isotropic_coupling_MHz": {"r²SCAN": 60.4, "LAK": 46.5, "HSE06": 55.7}, "principal_values_MHz": {"r²SCAN": [59.5, 59.8, 61.9], "LAK": [45.8, 45.9, 47.8], "HSE06": [54.7, 54.9, 57.5]}}], "ESR_pattern's_standard_deviation_mT": {"whole": {"r²SCAN": 314.0, "LAK": 320.2, "HSE06": 339.0}, "without_the_nucleus_that_adds_most": {"r²SCAN": 46.8, "LAK": 37.2, "HSE06": 46.0}}, "run_times": ["r²SCAN single point with spin, and hyperfine couplings, in VASP (160 atoms): 1,394 s on 16 vCPUs (Intel Xeon).", "LAK single point with spin, and hyperfine couplings, in VASP (160 atoms): 3,627 s on 16 vCPUs (AMD EPYC).", "HSE06 single point with spin, and hyperfine couplings, in VASP (160 atoms): 4,381 s on 32 vCPUs (AMD EPYC)."]}